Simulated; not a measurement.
{"material": "amorphous Si₁₅As₆Se₇₉", "nominal_atomic_percent": {"As": 6.0, "Se": 79.0, "Si": 15.0}, "how_its_cells_were_made": "A learned potential (a NEP) cooled 6 melts of about 100 atoms (starting temperature 1200 K) at 0.7 K/ps, under 0.3 GPa, and another, PET-MAD, annealed them. VASP, in r²SCAN+rVV10 without spin, then relaxed each glass's atoms and volume at 0 K. The melts were cooled under a load, which was chosen to bring six trial glasses near their measured densities. So fast a quench leaves more disorder than a real glass has, and the composition may really crystallise or unmix.", "cell": "Number 6 of 6. One cell's values scatter about the glass's.", "atoms_in_the_cell": {"As": 6, "Se": 79, "Si": 15}, "structure": {"method": "A learned potential's quench, last relaxed in r²SCAN+rVV10 by our DFT code.", "cubic_cell_side_angstrom": 14.596, "positions_angstrom": {"As": [[11.15, 12.95, 14.55], [7.72, 13.25, 13.3], [9.3, 14.23, 9.59], [0.08, 6.08, 5.61], [4.79, 1.63, 5.93], [0.65, 4.07, 11.75]], "Se": [[11.88, 3.23, 0.81], [3.27, 7.98, 12.47], [2.42, 10.95, 4.96], [1.06, 7.79, 7.0], [10.61, 12.36, 3.48], [3.62, 6.19, 9.19], [7.02, 2.53, 5.58], [5.58, 11.17, 3.89], [9.46, 6.83, 9.61], [1.62, 4.48, 13.94], [2.07, 12.89, 7.87], [11.84, 8.88, 11.72], [8.83, 2.52, 2.67], [8.6, 3.0, 10.28], [1.57, 8.91, 11.16], [8.96, 13.84, 4.28], [13.0, 4.92, 12.23], [6.36, 6.32, 11.31], [2.42, 7.77, 0.04], [0.2, 7.08, 10.52], [7.31, 5.74, 3.27], [10.43, 12.35, 10.59], [12.44, 6.91, 5.93], [6.55, 9.21, 8.87], [10.01, 4.37, 1.64], [11.69, 3.15, 13.04], [4.72, 8.09, 5.97], [12.06, 13.6, 2.12], [13.58, 10.68, 0.01], [13.58, 10.89, 9.01], [4.91, 2.99, 2.42], [0.37, 1.66, 11.72], [9.23, 14.41, 0.2], [0.58, 7.03, 3.42], [7.3, 12.85, 9.67], [0.58, 4.21, 8.29], [12.8, 7.02, 0.6], [4.71, 13.35, 3.77], [6.59, 11.07, 6.03], [6.41, 11.75, 0.15], [2.62, 10.05, 0.73], [4.01, 2.47, 8.1], [8.63, 8.09, 5.79], [11.66, 5.7, 4.01], [10.92, 2.84, 9.67], [6.21, 0.06, 2.46], [0.06, 1.35, 0.93], [9.82, 0.04, 6.3], [13.07, 0.03, 8.81], [10.15, 3.73, 6.23], [6.63, 5.58, 7.44], [5.98, 0.35, 13.37], [12.59, 14.4, 13.22], [5.47, 14.12, 6.86], [9.65, 6.35, 13.21], [0.08, 10.76, 5.42], [6.43, 7.74, 0.26], [3.15, 10.89, 7.18], [1.31, 1.63, 5.8], [11.4, 4.45, 8.1], [8.1, 9.61, 11.97], [9.98, 9.65, 0.33], [11.26, 1.77, 5.61], [10.95, 8.61, 9.5], [4.01, 5.18, 1.98], [3.2, 2.73, 13.82], [14.44, 2.79, 4.29], [2.24, 13.72, 13.4], [0.59, 10.39, 1.76], [5.61, 14.37, 9.24], [3.22, 4.87, 5.5], [9.01, 1.08, 11.55], [8.81, 10.48, 5.8], [0.82, 3.24, 2.25], [13.15, 13.65, 6.65], [6.81, 4.27, 14.27], [13.79, 12.78, 11.98], [3.08, 13.48, 1.01], [12.14, 9.31, 3.23]], "Si": [[6.1, 5.73, 1.3], [7.37, 6.27, 13.36], [4.41, 6.1, 7.04], [7.66, 7.98, 10.42], [2.26, 3.36, 6.95], [9.9, 8.6, 12.92], [12.97, 7.2, 2.87], [0.01, 12.07, 7.3], [5.32, 13.7, 0.55], [6.92, 3.5, 3.5], [1.41, 6.33, 8.7], [12.13, 9.17, 0.96], [6.74, 7.83, 7.04], [12.63, 12.72, 10.02], [1.46, 1.26, 13.69]]}}, "density": {"method": "The volume that VASP's r²SCAN+rVV10 gave after the learned potential's quench.", "known_error": "It was about 4% under the measured density in 32 chalcogenide glasses and films.", "g_per_cm3": 3.8}, "thermal_conductivity": {"method": "Calculated by the harmonic theory of Allen and Feldman, in r²SCAN+rVV10 without spin, by our plane-wave PAW DFT code. That relaxed the cell's atoms again at its volume, to 0.003 eV/Å, and found its force constants by perturbation theory, at 300 eV and Γ. They were interpolated to 4×4×4 wavevectors, with the long-ranged forces of the Born charges. A mode's diffusivity sums its couplings to the others by the heat flux, and we gave that sum's delta function a Gaussian's standard deviation of 0.41 meV, which is four spacings of the lower half of the modes. The modes have Bose–Einstein statistics, and the structure is frozen at every temperature. Anharmonicity, the long free paths of sound waves, any electrons' heat and a film's interfaces are left out.", "known_error": "It usually reads low, and it failed its check on changes. For about 35 chalcogenide glasses and films at room temperature, it gave a median of about 0.75 of the measured value, and 0.6 to 1.15 for eight in ten. Most bulk selenides read about 0.7, as did Ge₂Sb₂Te₅, the best-measured film, while one laboratory's films and two Te-rich glasses mostly read high. It followed the changes among bulk Ge–Ga–Se glasses, but among like tellurides it did worse than assuming none. Other temperatures are unchecked, and many such glasses soften or crystallise below 600 K.", "cautions": ["Some of these results are doubtful; see the notes after them."], "at_300_k_w_per_m_k": 0.126, "along_x_y_and_z_at_300_k_w_per_m_k": [0.126, 0.101, 0.152], "by_temperature_w_per_m_k": {"100 K": 0.114, "150 K": 0.12, "200 K": 0.124, "250 K": 0.125, "300 K": 0.126, "400 K": 0.128, "500 K": 0.128, "600 K": 0.128}, "notes_on_the_results": {"cautions": ["In this cell, some interpolated modes away from Γ are imaginary, and are left out."]}}, "dielectric_response": {"method": "Perturbation theory in r²SCAN+rVV10 by our DFT code, on one shifted k-point, with the ions' part from the harmonic modes at Γ. One soft mode can dominate that part in a cell.", "known_error": "These weren't checked against measurements, and defect levels in a quenched cell's gap can inflate them. In 99 chalcogenide cells the electronic constant was a median 6% above that of a method in VASP, and the static one 9%.", "electronic_dielectric_constant": 5.82, "static_dielectric_constant": 7.5, "mean_born_charges_e": {"As": 1.66, "Se": -0.56, "Si": 2.28}}, "run_times": ["r²SCAN+rVV10 relaxation, perturbation theory with a field and Allen–Feldman sums in our DFT code (100 atoms): 1,206 s on 16 vCPUs (AMD EPYC)."]}